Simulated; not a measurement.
{"material": "ZrAs on GaN(0001)", "family": "contacts to nitride semiconductors", "design": {"semiconductor": "GaN", "face": "(0001)", "contact": "ZrAs"}, "name": "ZrAs on GaN(0001)", "semiconductor": "GaN", "semiconductor_face": "(0001)", "contact": "ZrAs", "contact_structure": "relaxed from COD 9008970", "contact_space_group": "P6_3/mmc", "spin": "none, so any magnetic order is left out", "terminating_element": null, "segregated_element": null, "method": "Periodic cells of alternating semiconductor and contact, each with two interfaces and its own orientation of the contact, which takes the strain. The learned potential PET-MAD chose each cell's endings and arrangement. Our DFT code then relaxed all but the semiconductor's middle in r²SCAN (PAW, 480 eV). A barrier joins r²SCAN's Fermi level to the bulk's HSE06 band edges through the electrostatic potential in that middle, with spin–orbit coupling in the valence edge. It is the named face's, and the interface energy is the mean of that face's and the opposite one's. The interface energy is against the bulk semiconductor and the strained contact, whose strain energy is the learned potential's, at the chemical potentials given, which are in the middle of any range that is left free, and against the pure element for any added atoms. That with no reservoir has each cell at the potentials that favour it least, of those that the two crystals allow. A relaxation has settled once its forces are under 0.12 eV/Å and the next step promises under 0.03 eV, or once they are under 0.35 eV/Å and two steps have gained under 0.03 eV.", "check_against_measurements": {"summary": "This method failed its comparison with measurements on such contacts. Against published electron barriers of 13 contacts on GaN and AlN, it was 1.16 eV off (root mean square), though studies of n-type and p-type layers differ by more than that among themselves. Within one study, the difference between two contacts was 1.00 eV off, which is worse than the 0.42 eV of predicting none. AlGaN₂, BN, most compounds and interface energies are unchecked. That comparison came before the search was made to favour stoichiometric faces, and a rerun of most of its cases was still worse than predicting none. The calculated gaps of GaN and AlN are 3.15 and 5.61 eV, against a measured 3.43 (Liu et al., MRS Proceedings) and 6.02 (Physical Review B 82, 075208, 2010). So these values are this method's, and aren't known to be a real contact's.", "properties": {}}, "notes": ["with one cell, the barrier is that of the arrangement found, and another search could give a different one", "on this polar face the barrier is rough, as the potential's slope in the semiconductor's middle is followed in a straight line to the face", "arsenic's chemical potential is against its layers as r²SCAN relaxed them, which lie much further apart than in grey arsenic", "every interface is clean and at 0 K; the search lets the outer 3 to 4 Å of each crystal mix, which for a reactive metal can take up most or all of the contact, as that may be only 11 Å thick", "the search is short and can miss the lowest arrangement, and the barriers have no image lowering or band bending", "the k-mesh is shifted to leave out the zone's centre, so states at a band's very edge aren't sampled; a negative barrier means that the Fermi level lies in the band, and its size is rough", "VASP supplied the band edges' small steps from the k-mesh to the true extrema, and the spin–orbit shift", "in choosing the cells, any more or less N than a stoichiometric face has was priced at whichever end of the semiconductor's range of chemical potentials favours it least", "the search could add or remove outer atoms, so the element that meets the contact needn't be the one that usually ends this face"], "caution": "Some of these results are doubtful; see the notes after them.", "electron_barrier_eV": 1.51, "hole_barrier_eV": 1.64, "hse06_band_gap_eV": 3.15, "interface_energy_J_per_m2": 0.22, "interface_energy_with_no_reservoir_J_per_m2": 1.73, "values_are": "means over the cells", "cells_without_a_result": 0, "barrier_standard_error_eV": 0.27, "barrier_standard_error_is": "from the 0.27 eV by which such a contact's cells usually scatter", "chemical_potentials_against_the_elements_eV": {"Ga": -0.65, "N": -0.65, "Zr": -1.34, "As": -1.34}, "cells": [{"contact_face": "(0001)", "contact_strains_percent": [-3.9, -3.9], "area_angstrom2": 35.2, "formula": "As12Ga31N35Zr15", "electron_barrier_eV": 1.51, "hole_barrier_eV": 1.64, "interface_energy_J_per_m2": 0.22, "rough_electron_barrier_at_the_opposite_face_eV": -0.03, "k_mesh": [6, 6, 1], "largest_force_eV_per_angstrom": 0.1, "relaxation_settled": true, "thickest_mixed_layer_angstrom": 0.4, "contact_atoms": 27, "contact_atoms_over_3.6_angstrom_from_the_semiconductors": 15, "structure_from_the_learned_potential": {"lattice_angstrom": [[6.377, 0.0, 0.0], [-3.188, 5.523, 0.0], [1.634, -0.897, 36.881]], "species": ["Zr", "Zr", "Zr", "As", "As", "As", "Zr", "Zr", "Zr", "N", "N", "N", "N", "Ga", "Ga", "Ga", "N", "N", "N", "N", "Ga", "Ga", "Ga", "Ga", "N", "N", "N", "N", "Ga", "Ga", "Ga", "Ga", "N", "N", "N", "N", "Ga", "Ga", "Ga", "Ga", "N", "N", "N", "N", "Ga", "Ga", "Ga", "Ga", "N", "N", "N", "N", "Ga", "Ga", "Ga", "Ga", "N", "N", "N", "N", "Ga", "Ga", "Ga", "Ga", "Ga", "N", "N", "N", "Ga", "Ga", "Ga", "N", "N", "N", "N", "Zr", "Zr", "Zr", "As", "As", "As", "Zr", "Zr", "Zr", "As", "As", "As", "Zr", "Zr", "Zr", "As", "As", "As"], "cartesian_positions_angstrom": [[-1.079, 3.707, -15.674], [2.124, 5.48, -15.675], [2.176, 1.841, -15.672], [1.015, 3.532, -13.992], [0.976, 0.119, -13.988], [4.42, 1.857, -13.987], [3.199, -0.006, -12.767], [3.196, 3.676, -12.394], [0.0, 1.838, -11.432], [4.672, 2.876, -10.842], [1.753, 2.8, -10.844], [3.152, 5.36, -10.845], [3.194, -0.001, -10.662], [1.582, 4.585, -9.97], [3.212, 1.831, -9.969], [-1.594, 4.624, -9.97], [-1.6, 4.608, -8.083], [1.597, 4.594, -8.083], [3.199, 1.847, -8.083], [0.003, 1.842, -8.127], [1.549, 2.729, -7.465], [-1.538, 2.738, -7.465], [-0.003, 0.06, -7.465], [0.003, 5.524, -7.434], [-0.001, -0.002, -5.509], [4.783, 2.764, -5.509], [0.001, 5.523, -5.505], [1.598, 2.761, -5.508], [1.602, 4.598, -4.869], [3.191, 1.849, -4.869], [-1.6, 4.6, -4.869], [0.002, 1.842, -4.871], [1.594, 4.602, -2.917], [3.188, 1.841, -2.917], [-1.594, 4.602, -2.917], [0.0, 1.841, -2.917], [0.0, 0.0, -2.277], [4.783, 2.761, -2.277], [0.0, 5.522, -2.277], [1.594, 2.761, -2.277], [0.0, 0.0, -0.32], [4.783, 2.761, -0.32], [0.0, 5.522, -0.32], [1.594, 2.761, -0.32], [1.594, 4.602, 0.32], [3.188, 1.841, 0.32], [-1.594, 4.602, 0.32], [0.0, 1.841, 0.32], [1.594, 4.602, 2.277], [3.188, 1.841, 2.277], [-1.594, 4.602, 2.277], [0.0, 1.841, 2.277], [0.0, 0.0, 2.917], [4.783, 2.761, 2.917], [0.0, 5.522, 2.917], [1.594, 2.761, 2.917], [-0.02, 0.02, 4.879], [4.781, 2.76, 4.885], [-0.008, 5.492, 4.879], [1.622, 2.769, 4.881], [1.596, 4.604, 5.524], [3.198, 1.806, 5.491], [-1.63, 4.608, 5.493], [0.023, 1.867, 5.491], [-1.607, 2.753, 8.072], [3.219, 1.726, 7.447], [0.07, 1.929, 7.444], [-1.708, 4.621, 7.45], [-0.079, 5.4, 8.119], [1.726, 2.75, 8.119], [6.323, 0.129, 8.122], [1.596, 4.604, 7.539], [2.35, 2.768, 10.068], [6.044, 0.674, 10.084], [-0.368, 4.84, 10.099], [1.639, 4.619, 10.848], [4.889, 2.82, 10.792], [1.638, 0.938, 10.891], [3.811, 1.0, 12.726], [3.79, 4.549, 12.73], [0.516, 2.78, 12.734], [1.646, 0.933, 14.449], [4.832, 2.775, 14.554], [1.642, 4.62, 14.452], [2.684, 2.778, 16.072], [-0.469, 4.635, 16.073], [5.908, 0.915, 16.072], [0.573, 2.774, 17.664], [3.777, 4.612, 17.663], [3.772, 0.945, 17.662], [1.646, 0.936, 19.473], [4.833, 2.775, 19.449], [1.645, 4.617, 19.442]]}, "structure_relaxed_in_r2scan": {"lattice_angstrom": [[6.377, 0.0, 0.0], [-3.188, 5.523, 0.0], [1.611, -0.921, 36.904]], "species": ["Zr", "Zr", "Zr", "As", "As", "As", "Zr", "Zr", "Zr", "N", "N", "N", "N", "Ga", "Ga", "Ga", "N", "N", "N", "N", "Ga", "Ga", "Ga", "Ga", "N", "N", "N", "N", "Ga", "Ga", "Ga", "Ga", "N", "N", "N", "N", "Ga", "Ga", "Ga", "Ga", "N", "N", "N", "N", "Ga", "Ga", "Ga", "Ga", "N", "N", "N", "N", "Ga", "Ga", "Ga", "Ga", "N", "N", "N", "N", "Ga", "Ga", "Ga", "Ga", "Ga", "N", "N", "N", "Ga", "Ga", "Ga", "N", "N", "N", "N", "Zr", "Zr", "Zr", "As", "As", "As", "Zr", "Zr", "Zr", "As", "As", "As", "Zr", "Zr", "Zr", "As", "As", "As"], "cartesian_positions_angstrom": [[-1.026, 3.704, -15.725], [2.15, 5.552, -15.72], [2.159, 1.846, -15.727], [1.065, 3.593, -14.116], [1.027, 0.071, -14.074], [4.361, 1.886, -14.087], [3.235, -0.017, -12.814], [3.171, 3.677, -12.541], [-0.013, 1.846, -10.384], [4.642, 2.862, -10.804], [1.734, 2.819, -10.802], [3.161, 5.37, -10.797], [3.184, -0.003, -10.646], [1.582, 4.59, -10.023], [3.192, 1.835, -10.025], [-1.607, 4.619, -10.024], [-1.599, 4.607, -8.077], [1.588, 4.597, -8.076], [3.19, 1.838, -8.079], [-0.005, 1.841, -8.186], [1.585, 2.752, -7.462], [-1.588, 2.76, -7.462], [-0.007, 0.009, -7.462], [-0.003, 5.521, -7.443], [-0.005, 0.006, -5.512], [4.783, 2.761, -5.513], [-0.004, 5.523, -5.499], [1.587, 2.758, -5.512], [1.59, 4.602, -4.866], [3.185, 1.842, -4.866], [-1.599, 4.604, -4.866], [-0.004, 1.842, -4.86], [1.594, 4.602, -2.917], [3.188, 1.841, -2.917], [-1.594, 4.602, -2.917], [0.0, 1.841, -2.917], [0.0, 0.0, -2.277], [4.783, 2.761, -2.277], [0.0, 5.522, -2.277], [1.594, 2.761, -2.277], [0.0, 0.0, -0.32], [4.783, 2.761, -0.32], [0.0, 5.522, -0.32], [1.594, 2.761, -0.32], [1.594, 4.602, 0.32], [3.188, 1.841, 0.32], [-1.594, 4.602, 0.32], [0.0, 1.841, 0.32], [1.594, 4.602, 2.277], [3.188, 1.841, 2.277], [-1.594, 4.602, 2.277], [0.0, 1.841, 2.277], [0.0, 0.0, 2.917], [4.783, 2.761, 2.917], [0.0, 5.522, 2.917], [1.594, 2.761, 2.917], [-0.024, 0.02, 4.862], [4.777, 2.759, 4.862], [-0.012, 5.493, 4.862], [1.62, 2.77, 4.863], [1.591, 4.605, 5.53], [3.198, 1.805, 5.509], [-1.634, 4.603, 5.508], [0.017, 1.871, 5.505], [-1.604, 2.733, 8.161], [3.221, 1.721, 7.441], [0.072, 1.926, 7.432], [-1.706, 4.606, 7.439], [-0.085, 5.392, 8.115], [1.729, 2.748, 8.112], [6.338, 0.127, 8.115], [1.598, 4.606, 7.52], [2.316, 2.792, 10.048], [6.087, 0.636, 10.062], [-0.377, 4.826, 10.098], [1.671, 4.642, 10.875], [4.95, 2.965, 10.823], [1.64, 0.985, 10.91], [3.802, 1.0, 12.739], [3.781, 4.573, 12.762], [0.537, 2.783, 12.768], [1.646, 0.93, 14.449], [4.83, 2.773, 14.531], [1.633, 4.632, 14.467], [2.679, 2.778, 16.072], [-0.475, 4.632, 16.076], [5.906, 0.925, 16.08], [0.562, 2.782, 17.663], [3.778, 4.616, 17.671], [3.777, 0.95, 17.656], [1.637, 0.927, 19.423], [4.827, 2.779, 19.427], [1.644, 4.618, 19.403]]}}], "notes_on_the_results": {"notes": ["in cell 1 the two interfaces together hold much more N than the semiconductor's formula gives, as the search could add and remove atoms; a real contact with less N to draw on could have another barrier", "the search could add or remove atoms at the chemical potentials given, as if from a reservoir, and the interface energy includes what that gained; had the two crystals been their only source, with pure elements left over, the same cells would give 1.73 J/m², or less if those elements reacted in turn"]}, "run_times": ["structure search with the learned potential PET-MAD (93 atoms): 484 s on 16 vCPUs (AMD EPYC).", "r²SCAN relaxation in our DFT code (93 atoms): 172 s on 16 vCPUs (AMD EPYC).", "r²SCAN single point in our DFT code (93 atoms): 327 s on 16 vCPUs (AMD EPYC)."]}